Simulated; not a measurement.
{"title": "Diffusion of Be through hexagonal MoC, by Mo vacancies", "series": ["Be in conducting carbides, on a metal's site", "Guests in hexagonal MoC, on the Mo site"], "method": "Plane-wave PAW DFT in our DFT code, in a neutral periodic cell of the ideal crystal, of fixed size, at 0 K, with no zero-point energy or spin–orbit coupling. The learned potential PET-OMat-S 1.0 proposed starting structures, and gives none of the values. r²SCAN relaxed them with quicker settings: a 2×2×2 k-mesh, a smearing of 0.2 eV, coarser grids, larger cores for a host's late metals, and plane waves that fade out around 390 eV. r²SCAN's energies are single points at those structures, on a 6×6×6 mesh (interpolated from a coarser one) with that cutoff at 450 eV and a search for lower electronic and magnetic states, and are extrapolated from a smearing of 0.1 eV to none. PBEsol, RPBE and optB86b-vdW gave single points on the coarse mesh, with spin only where r²SCAN has moments and with those structures stretched to each one's own lattice, and take r²SCAN's correction for the mesh.", "search": "The potential found 33 forms and tried 166 paths between them. r²SCAN then made 16 relaxations, screened the saddles that could matter by single points, and made 7 climbing-image elastic bands, from bent starts. No saddle's vibrations were calculated. The search allows one vacancy, within 5.1 Å of the guest, and at most one host atom on a wrong site, so it leaves out clusters of vacancies. This is diffusion through the perfect lattice, while in a real film grain boundaries are often much faster.", "definitions": "The migration barrier is the highest saddle of the lowest path found on which the guest can travel without end, over the defect's lowest form. The pair has to travel as a whole, so the vacancy must also get round the guest, or leave it and come back. A binding energy is positive where the two attract. The activation energies are the highest saddle over the lone guest on its site, with and without the cost of making the vacancy, and hold at low temperature while few guests are paired. But where a vacancy costs less than the binding energy, most guests on these sites are paired in equilibrium, so the one with equilibrium vacancies counts from the pair, and equals the migration barrier. Clusters aren't allowed for. A guest that prefers another sort of site has to pay that difference too. A removed host atom goes to a reservoir at either of two limits. Each is where the host meets that pure element (body-centred cubic Mo; diamond) or, if that comes first, where the other element's vacancies cost nothing. Each method has its own limits, which are named as in r²SCAN. These are outer bounds, which ignore antisites, the host's other compounds and any that the guest would form. A relaxation volume is by how much the defect would swell the crystal at a fixed shape (which the bulk modulus also assumes), and directions are on the conventional cell's three axes.", "known_errors": "Against measurements, the main method's activation energies with equilibrium vacancies, taken at a pure element's chemical potential or midway between the two and not at these records' narrower limits, were 51% off on average (2.25 eV, and at worst 101% too high, for Mo in MoSi₂) for 10 cases in TiC, ZrC, NbC, NiAl, MoSi₂, TiSi₂, CoSi₂ and TiN, and 9 were too high. That misses our mark for the values. The other functionals erred alike. The cell's size and the search's limits explain a part. The rest, which wasn't tested, is probably that real samples are off stoichiometry, and diffuse by clusters of defects or along boundaries. So diffusion in a real film may be many decades faster. The barrier wasn't checked apart from the other terms. In tests, a final mesh 1.6 times as dense moved 9 barriers by 0.01 eV on average (0.4% of their size, and 0.03 eV at most), and 21 vacancies' formation energies by 0.03 eV on average (1.4% of their size, and 0.13 eV at most). Cells of twice the size moved 14 barriers by 0.09 eV on average (3.0% of their size, and 0.39 eV at most), and 12 vacancies' formation energies by 0.07 eV on average (2.3% of their size, and 0.29 eV at most). VASP in our DFT code's place moved 7 barriers by 0.01 eV on average (0.3% of their size, and 0.02 eV at most), and 4 vacancies' formation energies by 0.01 eV on average (0.3% of their size, and 0.02 eV at most). The search can miss a lower path or form. Of 53 routes that a test searched again, twice as hard and with other potentials, 4 ended with a saddle or a resting form over 0.1 eV lower, and 2 with one that much higher, by up to 23% of the barrier. Binding energies are less sure in proportion. The denser mesh moved 7 of them by 0.03 eV on average (9% of their size, and 0.06 eV at most), and the larger cells moved 10 by 0.04 eV (10%, and 0.14 eV at most).", "host": {"name": "hexagonal MoC", "structure": "WC type", "space_group": "P-6m2 (187)", "r²SCAN lattice constants, Å": [2.912, 2.912, 2.817], "r²SCAN bulk modulus, GPa": 365, "supercell": "128 sites, at least 11.27 Å from their images", "formation energy, eV per atom": {"r²SCAN": -0.21, "PBEsol": -0.23, "RPBE": -0.18, "optB86b-vdW": -0.23}, "r²SCAN mean Bader charges, e": {"Mo": 1.34, "C": -1.34}, "r²SCAN chemical potentials, in eV from the pure elements'": {"Mo-rich": {"Mo": 0.0, "C": -0.43}, "C-rich": {"Mo": -0.43, "C": 0.0}}}, "values": {"migration barrier, eV": {"r²SCAN": 2.53, "PBEsol": 2.54, "RPBE": 2.39, "optB86b-vdW": 2.57}, "vacancy's formation energy, eV": {"against pure Mo": {"r²SCAN": 5.99, "PBEsol": 6.28, "RPBE": 5.59, "optB86b-vdW": 6.09}, "Mo-rich": {"r²SCAN": 5.99, "PBEsol": 6.28, "RPBE": 5.59, "optB86b-vdW": 6.09}, "C-rich": {"r²SCAN": 5.56, "PBEsol": 5.83, "RPBE": 5.22, "optB86b-vdW": 5.64}}, "activation energy with equilibrium vacancies, eV": {"Mo-rich": {"r²SCAN": 7.95, "PBEsol": 8.54, "RPBE": 7.58, "optB86b-vdW": 8.24}, "C-rich": {"r²SCAN": 7.53, "PBEsol": 8.09, "RPBE": 7.21, "optB86b-vdW": 7.79}}, "binding energy of the lowest pair, eV": {"r²SCAN": 0.56, "PBEsol": 0.28, "RPBE": 0.4, "optB86b-vdW": 0.41}, "activation energy at a fixed concentration of vacancies, eV": {"r²SCAN": 1.96, "PBEsol": 2.26, "RPBE": 1.99, "optB86b-vdW": 2.15}, "r²SCAN binding energy of a pair 5.04 Å apart, partly with the quicker settings, eV": 0.07, "the path's highest hop that moves the guest": {"in which": "the guest moves 2.82 Å", "its top over the lowest pair, eV": {"r²SCAN": 0.35, "PBEsol": 0.26, "RPBE": 0.3, "optB86b-vdW": 0.3}}, "directions": "That barrier is for travel within the (0 0 1) plane or any equivalent. A vacancy that goes further than 5.1 Å from the guest wasn't tried, and might open more directions at that barrier.", "migration barrier in all three dimensions (an upper bound), eV": {"r²SCAN": 3.42, "PBEsol": 3.29, "RPBE": 3.14, "optB86b-vdW": 3.31}, "agreement": "r²SCAN, PBEsol, RPBE and optB86b-vdW put the migration barrier from 2.39 to 2.57 eV, a spread of 7% of r²SCAN's value."}, "rates": {"about": "Each is log₁₀ of a rate in s⁻¹, as ν exp(−E/kT) with that functional's energy. ν is 3.9 THz, the frequency in a sine-shaped well of the limiting hop's r²SCAN height, length and mass. That leaves out the entropy and the number of equivalent hops, which can add two or more decades, and an error of 0.1 eV is 0.75 decades at 400 °C.", "one pair's passages over the highest saddle": {"100 °C": {"r²SCAN": -21.5, "PBEsol": -21.7, "RPBE": -19.7, "optB86b-vdW": -22.1}, "400 °C": {"r²SCAN": -6.3, "PBEsol": -6.4, "RPBE": -5.3, "optB86b-vdW": -6.6}, "800 °C": {"r²SCAN": 0.7, "PBEsol": 0.7, "RPBE": 1.4, "optB86b-vdW": 0.5}}}, "the lowest form, in r²SCAN": {"form": "The guest lies off the sites, 1.41 Å from the nearest. Empty sites: Mo (1.4 Å from the guest), Mo (1.4 Å from the guest).", "guest's nearest atoms' distances, Å": {"C": [1.81, 1.82, 1.82]}, "guest's Bader charge, e": 1.68, "guest's Bader volume, Å³": 2.1, "guest's moment, μB": 0.0, "relaxation volume, Å³": -2.1, "atoms around the guest (x y z from it, Å)": "C 0.00 1.81 0.00; C -1.57 -0.91 0.00; C 1.57 -0.91 0.00; Mo -1.44 2.51 1.41; Mo 1.46 -2.50 1.41; Mo -1.46 -2.50 1.41; Mo 1.44 2.51 1.41; Mo -2.90 -0.01 1.41; Mo 2.90 -0.01 1.41; Mo -1.46 -2.50 -1.42; Mo -1.44 2.51 -1.42; Mo 1.46 -2.50 -1.42; Mo 1.44 2.51 -1.42; Mo -2.90 -0.01 -1.42; Mo 2.90 -0.01 -1.42; C 0.00 -3.36 0.00; C -2.91 1.68 0.00; C 2.91 1.68 0.00; C 0.00 1.80 2.88; C -1.56 -0.90 2.89; C 1.56 -0.90 2.89; C 0.00 1.80 -2.89"}, "the highest saddle, in r²SCAN": {"on a hop in which": "an atom of Mo moves 2.81 Å", "that atom's nearest atoms' distances, Å": {"C": [1.9, 1.92, 2.46]}, "guest's nearest atoms' distances, Å": {"C": [1.94, 1.94, 2.19, 2.41, 2.41], "Mo": [2.5]}, "guest's Bader charge, e": 1.64, "guest's Bader volume, Å³": 2.3, "guest's moment, μB": 0.0, "relaxation volume, Å³": -1.4, "atoms around the guest (x y z from it, Å)": "C -1.26 -0.98 -1.11; C 0.22 1.59 -1.11; C 1.59 -0.92 -1.19; C -1.30 -1.01 1.76; C 0.23 1.64 1.76; Mo 0.21 -0.12 -2.49; C 1.62 -0.94 1.86; Mo -2.69 -0.14 0.32; Mo -1.22 2.40 0.32; Mo -1.19 -2.66 0.32; Mo 1.71 2.36 0.32; Mo 2.64 -1.43 0.33; Mo 0.20 -0.11 3.07; C -2.68 1.55 -1.09"}, "path": {"about": "Energies here are r²SCAN's with the quicker settings, over form A, which is the lowest with the final ones. These hops can be repeated without end, and each round advances the guest by 2.52 Å along [1 2 0] on average.", "forms": {"A": {"energy, eV": 0.0, "form": "The guest lies off the sites, 1.41 Å from the nearest. Empty sites: Mo (1.4 Å from the guest), Mo (1.4 Å from the guest)."}, "B": {"energy, eV": 0.1, "form": "The guest is on a site of Mo, 0.35 Å from its centre. Empty site: Mo (2.9 Å from the guest)."}, "C": {"energy, eV": 1.34, "form": "The guest is on a site of Mo, 0.65 Å from its centre. Empty or shared sites: Mo (3.3 Å from the guest), Mo (3.5 Å from the guest). An atom of Mo (2.4 Å from the guest) lies off the sites, 2.05 Å from an atom of C."}}, "hops": [{"from": "B", "to": "B", "in which": "an atom of Mo moves 2.81 Å", "top, eV": 2.54}, {"from": "B", "to": "C", "in which": "an atom of Mo moves 1.67 Å", "top, eV": 1.94}, {"from": "C", "to": "B", "in which": "an atom of Mo moves 1.49 Å", "top, eV": 1.94}, {"from": "B", "to": "B", "in which": "the guest moves 2.82 Å", "top, eV": 0.34}]}, "run_times": ["r²SCAN relaxation of the perfect supercell, in our DFT code (128 atoms): 54 s on 16 vCPUs (AMD EPYC).", "r²SCAN single points at the full cutoff, on the fine mesh with a search for lower electronic states, and on the coarse mesh, in our DFT code, 2 runs (127 to 128 atoms): 450 to 935 s each on 16 vCPUs (AMD EPYC, Intel Xeon).", "single points in PBEsol, RPBE, optB86b-vdW, in our DFT code, 2 runs (127 to 128 atoms): 96 to 112 s each on 8 vCPUs (AMD EPYC).", "relaxations of a reference crystal or molecule in each functional, in our DFT code, 8 runs (1 to 8 atoms): 5 to 18 s each on 8 vCPUs (AMD EPYC, Intel Xeon).", "a search for forms and paths with the learned potential PET-OMat-S 1.0, which only proposes structures (127 atoms): 3,725 s on 8 vCPUs (AMD EPYC).", "a stretch of the search for the lowest path, which is many r²SCAN relaxations and elastic bands, in our DFT code (127 atoms): 178 s on one H100.", "r²SCAN single points at the full cutoff, on the fine mesh with a search for lower electronic states, and on the coarse mesh, in our DFT code, 5 runs (127 to 128 atoms): 29 to 44 s each on one H100.", "single points in PBEsol, RPBE, optB86b-vdW, in our DFT code, 2 runs (127 to 128 atoms): 10 to 21 s each on one H100.", "a search for single sites' forms with the learned potential PET-OMat-S 1.0, which only proposes structures, 2 runs (127 to 128 atoms): 98 to 419 s each on 4 vCPUs (AMD EPYC).", "r²SCAN relaxations of one site, in our DFT code, 2 runs (127 to 128 atoms): 133 to 503 s each on 8 vCPUs (AMD EPYC, AMD EPYC 9755)."]}